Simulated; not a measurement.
{"molecule": "NbBr3", "what": "The cross section and rate for the ionisation of niobium tribromide by electrons, with its polarisability, in the gas", "formula": "Br3Nb", "about": "Each species is calculated as one molecule in vacuum, in its lowest form found. Molecules are chosen to fill series, and some have never been made.", "series": ["The ions of MBr3, in the gas", "The ions of NbX3, in the gas", "The ions of NbBrₙ, in the gas"], "method": {"structure": "The lowest form found of the neutral, a triplet, from starts that the learned potential OrbMol-v2 proposed. It was relaxed in ωB97X-D3(BJ), in PySCF.", "cross_section": "The binary-encounter-Bethe (BEB) model of Kim and Rudd (Phys. Rev. A 50, 3954), a formula with no fitted constant, on the binding and kinetic energies of Hartree–Fock orbitals from PySCF 2.15.1. Those are in def2-TZVP. The level with the largest share (81%) of the orbital that ωB97X-D3(BJ)'s ion lacks is moved to ωB97M-V's vertical ionisation energy, as is any that lies above that, and the others keep Hartree–Fock's energies, which are often too deep. The rates depend strongly on those levels, so they're rougher than the peak. It's the total over all the ions that a collision gives, but leaves out excitation followed by autoionisation. Orbitals of like energies are listed together. Atoms beyond Ne have that basis uncontracted, and SBKJC core potentials, after Huo and Kim (Chem. Phys. Lett. 319, 576). Ionisation from those cores is left out.", "on_G₀W₀'s_levels": "The same sum, on ωB97X-D3(BJ)'s orbitals in that basis, with their binding energies from PySCF's G₀W₀ (density-fitted, by analytic continuation), and with no level moved. Each estimates a band of the photoelectron spectrum, without spin–orbit coupling, though beyond about 20 eV a real band often breaks up into satellites. Levels that DFT puts deeper than 40 eV only keep DFT's energies, and are marked so. A level's make-up is Löwdin's, in the free atoms' orbitals. Each spin has levels of its own, which only roughly stand for the ion's multiplets.", "dipole_and_polarisability": "ωB97M-V without its VV10 term, in PySCF, with all electrons in x2c-TZVPPall and diffuse functions. The polarisability is the electronic part alone, from the dipole in small static fields."}, "checks_against_measurements": ["On 1 measured peak cross section of a transition metal's compound, BEB on Hartree–Fock's levels is off by 0.30 Å² (2.0%), but that is too few to judge. BEB on G₀W₀'s levels is off by 9.7%.", "The rates, and the cross sections away from the peak, aren't checked.", "On 23 measured first photoelectron bands of transition metals' compounds (mostly closed shells), G₀W₀ is off by a mean of 0.25 eV (2.6%) and at most 0.7 eV, which passes the limit of 5% that was set beforehand. Their deeper levels aren't checked.", "On 16 measured polarisabilities (of hydrides, halides, three metallocenes and OsO4), ωB97M-V is off by a mean of 0.31 Å³ (3.6%), which passes the limit of 6% that was set beforehand, as do its trends. It had no case like this one, so this counts as unchecked."], "vertical_ionisation_energy_eV": {"ωB97M-V": 8.11, "PBE0-D3(BJ)": 7.94, "r²SCAN-D4": 7.74, "B2GP-PLYP-D3(BJ)": 7.73, "CCSD(T)": 7.85}, "Hartree–Fock_orbitals_[binding_eV,kinetic_eV,electrons]": [[10.0, 35.8, 1, "moved to the ionisation energy"], [10.9, 36.6, 1], [11.4, 18.3, 2], [11.9, 17.4, 2], [12.2, 17.8, 5], [12.4, 17.8, 2], [13.2, 21.7, 3], [13.4, 22.8, 1], [13.6, 31.8, 1], [14.0, 20.1, 1], [14.4, 25.7, 1], [27.9, 14.5, 4], [28.5, 13.9, 2], [45.3, 46.8, 1], [47.0, 45.3, 2], [49.4, 45.2, 2], [50.3, 45.0, 1], [76.3, 31.1, 1], [78.8, 30.7, 1]], "BEB_cross_section_Å²": {"10 eV": 0.195, "12 eV": 0.535, "15 eV": 3.07, "20 eV": 7.32, "30 eV": 12.1, "50 eV": 15.4, "70 eV": 15.7, "100 eV": 14.8, "200 eV": 11.2, "500 eV": 6.38, "1000 eV": 3.82}, "its_peak": {"eV": 64, "Å²": 15.7}, "BEB_rate_coefficient_for_Maxwellian_electrons_m³_per_s": {"kT = 2 eV": {"value": 4.9e-16, "with_the_methods'_highest_and_lowest_ionisation_energies": [4.9e-16, 5.5e-16]}, "kT = 3 eV": {"value": 4e-15, "with_the_methods'_highest_and_lowest_ionisation_energies": [4e-15, 4.2e-15]}, "kT = 5 eV": {"value": 2.5e-14, "with_the_methods'_highest_and_lowest_ionisation_energies": [2.5e-14, 2.6e-14]}, "kT = 10 eV": {"value": 1.2e-13, "with_the_methods'_highest_and_lowest_ionisation_energies": [1.2e-13, 1.3e-13]}}, "on_G₀W₀'s_levels": {"G₀W₀_levels_[binding_eV,kinetic_eV,electrons,make-up]": [[8.1, 42.0, 1, "60% Nb 4d, 37% Br 4p"], [8.9, 38.1, 1, "74% Nb 4d"], [10.8, 18.6, 2, "99% Br 4p"], [11.3, 17.7, 3, "94% Br 4p"], [11.5, 18.4, 4, "97% Br 4p"], [11.7, 24.0, 1, "62% Br 4p, 37% Nb 4d"], [11.8, 18.6, 2, "86% Br 4p"], [12.4, 22.4, 3, "76% Br 4p, 20% Nb 4d"], [12.6, 23.6, 1, "70% Br 4p, 27% Nb 4d"], [13.1, 21.8, 2, "78% Br 4p"], [23.9, 14.7, 4, "93% Br 4s"], [24.4, 14.2, 2, "88% Br 4s"], [41.9, 45.7, 2, "99% Nb 4p", "DFT's"], [43.6, 45.2, 4, "98% Nb 4p", "DFT's"], [68.3, 31.1, 2, "98% Nb 4s", "DFT's"]], "BEB_cross_section_Å²": {"10 eV": 0.267, "12 eV": 1.07, "15 eV": 4.41, "20 eV": 9.05, "30 eV": 14.3, "50 eV": 17.6, "70 eV": 17.8, "100 eV": 16.7, "200 eV": 12.5, "500 eV": 7.05, "1000 eV": 4.2}, "its_peak": {"eV": 61, "Å²": 17.9}, "BEB_rate_coefficient_for_Maxwellian_electrons_m³_per_s": {"kT = 2 eV": 7.2e-16, "kT = 3 eV": 5.5e-15, "kT = 5 eV": 3.2e-14, "kT = 10 eV": 1.5e-13}, "agreement": "Its first level, at 8.10 eV, is within 1% of ωB97M-V's vertical ionisation energy without its spin–orbit shift. Its peak is 14% above that on Hartree–Fock's levels, and its rate at kT = 3 eV is 37% above theirs."}, "in_ωB97M-V": {"dipole_moment_D": 0.93, "mean_polarisability_Å³": 17.3}, "atoms_in_ωB97X-D3(BJ)_Å": "Nb 0.000 0.000 0.000; Br 0.539 -2.341 0.127; Br -2.142 0.871 -0.722; Br 1.533 1.784 0.579", "run_times": ["ωB97X-D3(BJ) relaxations of a neutral species, with its vibrations, and its single points in four functionals and with spin–orbit coupling, and its ions at that structure, its Hartree–Fock orbitals and its dipole in small fields, in PySCF (4 atoms): 1,006 s on 8 vCPUs (AMD EPYC).", "ωB97X-D3(BJ) single points of a neutral and its cation, with the neutral's Hartree–Fock orbitals and G0W0 levels, in PySCF (4 atoms): 172 s on 4 vCPUs (AMD EPYC)."]}